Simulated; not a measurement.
{"formula": "Co2MnGe", "space_group": "P4/mmm", "property": "electric field gradients and quadrupole couplings", "method": {"name": "r²SCAN", "program": "dft", "known_error": "In our tests on 74 crystals, none a known magnet or with a U, 83 quadrupole couplings lay typically 10% from the measured ones, but small ones can be far off, and in four salts with nearly degenerate d orbitals Fe's Mössbauer splittings were mostly 1.6 to 3 times too large."}, "notes": ["The gradients are for atoms at rest. Vzz is the tensor's principal value of largest size. A coupling is the size of eQVzz/h, for the isotope's tabulated quadrupole moment Q (Stone, IAEA, INDC(NDS)-0833, 2021).", "The gradients are those of the magnetic state, whose order, uneven filling of the orbitals or slight distortion can give a site a gradient or an asymmetry that the structure's symmetry forbids. Where it makes a site's atoms differ, the largest is given. An NQR line leaves out the hyperfine field of that order, which would split it.", "The remaining notes are on the crystal's structure and ground state.", "r²SCAN puts the magnetic metals Cr, Fe and Co too low in energy beside many of their compounds, so one that has been made can seem unstable, most of all where that element is among its competing phases.", "r²SCAN can give a metal moments that are too large, or that the real one lacks, and can choose the wrong order."], "caution": "Some of these results are doubtful; see the notes after them.", "values": {"sites": {"Co": {"Vzz_1e21_V_per_m2": 3.96, "asymmetry": 0.61, "Vzz_axis": "along c", "isotope": "59Co", "quadrupole_coupling_size_MHz": 40.2, "highest_NQR_line_MHz": 8.29}, "Mn": {"Vzz_1e21_V_per_m2": -4.24, "asymmetry": 0.0, "isotope": "55Mn", "quadrupole_coupling_size_MHz": 33.9, "highest_NQR_line_MHz": 10.2}, "Ge": {"Vzz_1e21_V_per_m2": 5.04, "asymmetry": 0.0, "isotope": "73Ge", "quadrupole_coupling_size_MHz": 23.9, "highest_NQR_line_MHz": 3.98}}}, "structure": {"cell": {"a": 3.955, "c": 2.965}, "sites": [["Co", "2e", 0, 0.5, 0.5], ["Mn", "1a", 0, 0, 0], ["Ge", "1c", 0.5, 0.5, 0]], "relaxed_in": "r²SCAN", "starting_structure": "a calculated one from the Open Quantum Materials Database"}, "ground_state": {"method": "r²SCAN", "program": "dft", "energy_above_hull_meV_per_atom": 72, "magnetic_order": "ferromagnetic"}, "notes_on_the_results": {"notes": ["By Löwdin's projections, Co's d orbitals hold 7.95 electrons, and dxy + dx²−y² − (dxz + dyz)/2 − dz² is +0.08, with z along the axis of Vzz. These counts move charge from anions to cations, so they compare only between sites with like neighbours, and to about 0.03 electron. A positive imbalance makes Vzz more positive, but uneven p orbitals, which aren't counted, often outweigh it.", "At Mn and Ge, a coarser mesh of k-points may change the gradient by up to a quarter, or by 0.04 × 10²¹ V/m² where it is small.", "The remaining notes are on the crystal's structure and ground state.", "The crystal lies 72 meV per atom above another structure of this formula, one from the Materials Project in space group Fm-3m."]}, "run_times": {"this_property": ["r²SCAN single point with electric field gradients, 2 runs (4 atoms, spin-polarised): 39 s (8,550 k-points) and 79 s (20,800 k-points) on 16 vCPUs (AMD EPYC).", "r²SCAN single point (4 atoms, 4,320 k-points, spin-polarised): 80 s on 4 vCPUs (AMD EPYC).", "Together these used 37 vCPU-minutes."]}}